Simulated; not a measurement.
{"formula": "CuCoAlSe4", "space_group": "P4_122", "property": "lattice thermal conductivity", "of": {"temperature_K": 600}, "method": {"name": "the phonons' Boltzmann equation with three-phonon, four-phonon and isotope scattering but none by electrons, and wave-like tunnelling between branches, on forces from r²SCAN", "program": "The DFT code, phono3py 4.13 and FourPhonon 1.3, with our own scripts for the force constants", "known_error": "In our test on six metals, against the lattice's part in published calculations that have the electrons' scattering, three came within 15% and three were about 2 to 4 times too high, and four carbides and nitrides that we checked for their high values were 4 to 9 times too high."}, "notes": ["The crystal is taken as perfectly ordered, and any mixing of its elements on one kind of site, as in a solid solution, would usually lower the conductivity, and greatly if their masses differ widely.", "The conductivity is a mean over directions, for the perfect lattice as it is at 0 K, whether or not that survives to this temperature.", "The force constants were fitted to the forces in 50 randomly displaced supercells, without the long-range forces of Born charges, which need a gap.", "In r²SCAN the crystal has no gap, or one of under 0.1 eV. Heat that electrons carry, which is most of a good metal's, is left out, and so is their scattering of phonons. In our test, InAs, InSb and black phosphorus, whose calculated gaps are under 0.1 eV, came within 13% of their measured conductivities. Cu, TiC and θ-TaN came within 15% of the lattice's part in published calculations that have that scattering, but W was 4 times as high. Al was about 2 to 3.5 times as high as published even without it. TiN, HfN, TaC and NbC, which were checked for their high values, were 4 to 9 times as high as published lattice parts.", "The strongest bonds set the cubic forces' share, which says little of a loosely held atom.", "The carriers' medians are weighted by the heat that each mode carries, and that of the free path needn't be the product of the other two. These medians follow whichever modes still carry the heat, so more scattering can raise them.", "Branches are counted from the lowest at each wavevector.", "The phonons' mesh has 245 wavevectors, and a listed mode's share of the heat is that of all its equivalent wavevectors together. The modes nearest Γ also stand for the longer waves that the mesh misses, so their shares, and those of the lowest frequencies, depend on the mesh.", "Tunnelling between branches is in the conductivity, and is left out of the shares of the heat and of the medians.", "An element's sites are numbered in the order in which the structure lists them.", "The heat capacity and the diffusivity too are the vibrations' alone.", "The supercells' electrons are smeared by 0.2 eV, which weakens any anomaly that comes from the Fermi surface.", "Wavevectors q are in the reciprocal axes of the conventional cell."], "caution": "Some of these results are doubtful; see the notes after them.", "structure": {"cell": {"a": 7.229, "c": 10.179}, "sites": [["Cu", "4c", 0.2419, 0.2419, 0.375], ["Co", "4a", 0, 0.2472, 0], ["Al", "4b", 0.5, 0.2517, 0], ["Se", "8d", 0.0186, 0.2384, 0.7658], ["Se", "8d", 0.2384, 0.4799, -0.0008]], "relaxed_in": "r²SCAN", "starting_structure": "a calculated one from the Open Quantum Materials Database"}, "values": {"conductivity_W_per_m_K": 3.7, "conductivity_by_axis_W_per_m_K": {"a": 3.6, "b": 3.6, "c": 3.9}, "isotopically_pure_conductivity_W_per_m_K": 3.8, "conductivity_in_100_nm_grains_W_per_m_K": 2.4, "conductivity_by_axis_within_one_100_nm_grain_W_per_m_K": {"a": 2.4, "b": 2.4, "c": 2.5}, "frequency_below_which_heat_is_carried_in_100_nm_grains_cm-1": {"50%": 52, "90%": 112}, "percent_of_heat_by_the_lowest_three_branches_in_100_nm_grains": 64, "lattice_thermal_diffusivity_mm2_per_s": 1.7, "isochoric_heat_capacity_MJ_per_m3_K": 2.14, "heat_carriers": {"median_free_path_nm": 39, "median_speed_km_per_s": 2.3, "median_lifetime_ps": 16, "percent_of_heat_capacity_that_carries_half_the_heat": 0.64}, "frequency_below_which_heat_is_carried_cm-1": {"50%": 44, "90%": 84}, "percent_of_heat_by_frequency_cm-1": {"0 to 20": 14, "20 to 40": 31, "40 to 60": 28, "60 to 80": 15, "80 to 100": 3, "100 to 120": 3, "over 120": 5}, "percent_of_heat_by_branch": {"1": 24, "2": 30, "3": 21, "4": 7, "5": 5, "6": 1, "7 to 84": 11}, "modes_that_carry_the_most_heat": [{"branch": 2, "at": "q = (1/7, 0, 0)", "equivalent_wavevectors": 4, "frequency_cm-1": 16, "speed_km_per_s": 2.4, "lifetime_ps": 120, "percent_of_heat": 4.7}, {"branch": 3, "at": "q = (1/7, 0, 1/5)", "equivalent_wavevectors": 8, "frequency_cm-1": 44, "speed_km_per_s": 4.6, "lifetime_ps": 18, "percent_of_heat": 4.6}, {"branch": 3, "at": "q = (1/7, 0, 0)", "equivalent_wavevectors": 4, "frequency_cm-1": 31, "speed_km_per_s": 4.7, "lifetime_ps": 28, "percent_of_heat": 4.3}, {"branch": 1, "at": "q = (0, 0, 1/5)", "equivalent_wavevectors": 2, "frequency_cm-1": 14, "speed_km_per_s": 2.5, "lifetime_ps": 150, "percent_of_heat": 3.3}, {"branch": 1, "at": "q = (1/7, 0, 0)", "equivalent_wavevectors": 4, "frequency_cm-1": 14, "speed_km_per_s": 2.3, "lifetime_ps": 89, "percent_of_heat": 3.3}, {"branch": 2, "at": "q = (0, 0, 1/5)", "equivalent_wavevectors": 2, "frequency_cm-1": 17, "speed_km_per_s": 2.3, "lifetime_ps": 170, "percent_of_heat": 3.1}, {"branch": 2, "at": "q = (1/7, 1/7, 1/5)", "equivalent_wavevectors": 8, "frequency_cm-1": 27, "speed_km_per_s": 2.4, "lifetime_ps": 44, "percent_of_heat": 2.8}, {"branch": 2, "at": "q = (1/7, 1/7, 0)", "equivalent_wavevectors": 4, "frequency_cm-1": 23, "speed_km_per_s": 2.3, "lifetime_ps": 80, "percent_of_heat": 2.6}], "heat_capacity_weighted_anharmonic_linewidth_percent_of_frequency": 2.6, "that_linewidth_without_four_phonon_scattering_percent": 1.6, "cubic_forces_at_classical_thermal_displacements_percent_of_harmonic": 29, "four_phonon_percent_of_heat_carrying_phonons_scattering": 10, "tunnelling_percent_of_conductivity": 10}, "ground_state": {"method": "r²SCAN", "program": "dft", "energy_above_hull_meV_per_atom": 36, "magnetic_order": "none"}, "notes_on_the_results": {"notes": ["Its phonons live so long that scattering by electrons, which is left out, may well dominate. So the conductivity may be several times too high, and fall too fast with temperature.", "The conductivity would be 11% higher without four-phonon scattering, and unchanged in the relaxation-time approximation.", "Our own correction for the longest sound waves, which phono3py's mesh samples poorly, gives 15% of the conductivity.", "The grains' walls are taken to scatter every phonon. The conductivity in grains includes 0.36 W/(m K) of tunnelling, which was calculated again with the walls' scattering added to the modes' widths. The values by axis within one grain include tunnelling.", "Tunnelling isn't calculated again for the mean values without four-phonon scattering and with one isotope of each element, but is held at 0.36 W/(m K).", "By the fitted force constants, the lowest optical mode at Γ is 70 cm⁻¹, moving the atoms mostly perpendicular to c, with 54% of its kinetic energy on Se (29% on Se2 and 25% on Se1) and 32% on Cu; and the lowest mode of the waves that double the cell, at Z, is 38 cm⁻¹, moving the atoms mostly perpendicular to c, with 66% of its kinetic energy on Se (34% on Se1 and 33% on Se2), 16% on Cu and 12% on Co. Under 40 cm⁻¹ the fit can be off by tens of cm⁻¹, and can hide a weak instability. A mode can be low because its atoms are heavy, so these shares needn't show which atom is held most loosely.", "A separate calculation of its harmonic spectrum, by frozen waves, found no imaginary mode at its own wavevectors.", "The remaining notes are on the crystal's structure and ground state.", "The ground state's Fermi level lies about 0.6 eV below a gap of about 0.7 eV, with 4 holes between them for every 28 atoms."]}, "run_times": {"this_property": ["Drawing of randomly displaced supercells: 2 s on 4 vCPUs (AMD EPYC).", "r²SCAN single point, 54 runs: from 40 s (84 atoms, 12 k-points) to 3.1 min (140 atoms, 16 k-points) on 16 vCPUs, summing to 81 min.", "phono3py and FourPhonon, phonon Boltzmann transport with three-phonon scattering and randomly sampled four-phonon processes, after a fit of force constants to given forces (28 atoms, 245 three-phonon q-points): 4.0 min on 16 vCPUs (Intel Xeon).", "Together these used 23 vCPU-hours."]}}